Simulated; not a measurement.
{"formula": "Hf2AuZn16", "space_group": "R3m", "property": "plasma frequency and Fermi velocity", "method": {"name": "r²SCAN", "program": "The DFT code and BoltzTraP2 26.3.1", "known_error": "In our tests on 28 metals, its plasma frequencies missed the measured ones by 13% in the median and were mostly too high, most of all in the magnets Fe and FeSn, at 1.7 and 2.6 times the measured."}, "notes": ["BoltzTraP2 interpolated the bands from 1794 irreducible k-points. The sums over the Fermi surface are at 300 K, without spin–orbit coupling. The plasma frequency is Drude's, unscreened. All electrons are taken to have one mean free path λ, which isn't calculated. Correlations that make electrons heavier are left out."], "structure": {"cell": {"a": 8.711, "c": 12.778}, "sites": [["Hf", "3a", 0, 0, 0], ["Hf", "3a", 0, 0, 0.3266], ["Au", "3a", 0, 0, 0.5616], ["Zn", "3a", 0, 0, 0.7697], ["Zn", "9b", 0.1598, 0.8402, 0.1499], ["Zn", "9b", 0.1691, 0.8309, 0.499], ["Zn", "9b", 0.1731, 0.8269, 0.8476], ["Zn", "18c", 0.03, 0.3627, 0.3318]], "relaxed_in": "r²SCAN", "starting_structure": "a calculated one from the Alexandria database"}, "values": {"plasma_frequency_eV": 3.97, "rms_fermi_velocity_1e5_m_per_s": 6.49, "resistivity_times_mean_free_path_1e-16_ohm_m2": 21.1, "lowest_plasma_frequency_eV": 3.95, "highest_plasma_frequency_eV": 4.02, "resistivity_times_mean_free_path_along_best_axis_1e-16_ohm_m2": 20.9, "resistivity_times_mean_free_path_along_worst_axis_1e-16_ohm_m2": 21.6}, "ground_state": {"method": "r²SCAN", "program": "dft", "energy_above_hull_meV_per_atom": 16, "magnetic_order": "none"}, "notes_on_the_results": {"notes": ["The plasma frequency is 3.95 eV in the ab plane and 4.02 along c, with a root mean square of 3.97. On their own k-mesh, these sums have 0.21 states per eV and atom at the Fermi level.", "The resistivity times λ is 20.9 × 10⁻¹⁶ Ω m² in the ab plane and 21.6 along c, with a harmonic mean of 21.1."]}, "run_times": {"this_property": ["r²SCAN single point with band energies, 9 runs (19 atoms, 175 k-points): from 22 s (bands at 44 k-points) to 4.7 min (bands at 1,794 k-points) on 16 vCPUs, summing to 18 min.", "BoltzTraP2, band interpolation and Boltzmann transport, 5 runs (19 atoms, 5 bands): from 6 s (44 irreducible k-points) to 26 s (1,794 irreducible k-points) on 4 vCPUs (AMD EPYC), summing to 51 s.", "Together these used 4.9 vCPU-hours."]}}